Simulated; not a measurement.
{"formula": "Cu3AuS2", "space_group": "P1", "property": "lattice thermal conductivity", "of": {"temperature_K": 600}, "method": {"name": "the phonons' Boltzmann equation with three-phonon, four-phonon and isotope scattering, and wave-like tunnelling between branches, on forces from r²SCAN", "program": "The DFT code, phono3py 4.13 and FourPhonon 1.3, with our own scripts for the force constants", "known_error": "In our tests near 300 K, some in PBEsol, crystals that were too anharmonic for this method or had imaginary modes came out at 0.3 to 4 times the measured value."}, "notes": ["Cu and Au are ordered here on sites with like surroundings, over which a real sample may mix them at random. The conductivity is the ordered model's. Scattering by disorder is left out, so the disordered alloy's may be several times lower, above all where it mixes unlike masses.", "An element's sites are numbered in the order in which the structure lists them.", "Wavevectors q are in the reciprocal axes of the conventional cell.", "The values leave out spin–orbit coupling.", "The remaining notes are on the crystal's structure and ground state.", "r²SCAN puts Cu's and Ag's filled d levels too high, so such a compound's gap is typically 0.6 to 1.1 eV too narrow, and can close."], "caution": "Some of these results are doubtful; see the notes after them.", "structure": {"cell": {"a": 4.015, "b": 4.547, "c": 5.902, "alpha": 86.36, "beta": 88.67, "gamma": 77.95}, "sites": [["Cu", "1a", 0, 0, 0], ["Cu", "1a", 0.2867, 0.4772, 0.5858], ["Cu", "1a", 0.5649, 0.4271, 0.1937], ["Au", "1a", 0.7389, 0.9255, 0.5813], ["S", "1a", 0.4462, 0.1893, 0.8871], ["S", "1a", 0.992, 0.6392, 0.2781]], "relaxed_in": "r²SCAN", "starting_structure": "a calculated one from the Alexandria database"}, "values": {"conductivity_W_per_m_K": null}, "ground_state": {"method": "r²SCAN", "program": "dft", "energy_above_hull_meV_per_atom": 48, "magnetic_order": "none"}, "notes_on_the_results": {"notes": ["The conductivity isn't settled, since in displacements as large as thermal motion's at 600 K the cubic forces are 36.6% of the harmonic ones, and we trust force constants of the lattice at rest only up to 30%. The fitted force constants give no imaginary phonon.", "Its phonons' widths are on average 36.9% of their frequencies, counting none as over 100%, where we trust this perturbation theory only up to 8%. Without four-phonon scattering, whose calculated rates are unsure once they are so high, the mean width would be 11.1%. The solution itself came to 0.37 W/(m K), as a mean over directions. That and the figures below may be far off, and count as no values. In our tests, crystals that were too anharmonic mostly came out at 0.4 to 0.9 times their measured conductivities, but CuI at 4 times. The force constants were fitted to the forces in 296 randomly displaced supercells, with Born charges found by perturbation theory with r²SCAN.", "By direction, the solution came to 0.35 W/(m K) along a, 0.26 along b and 0.48 along c, and its principal values are 0.25, 0.37 and 0.48. The lowest lies 14° from b.", "The heat capacity is 2.31 MJ/(m³ K). In displacements as large as classical thermal motion's, the cubic forces are 37% of the harmonic ones. The strongest bonds set that figure, which says little of a loosely held atom. Over all the modes, most of which carry little heat, the phonons' widths are on average 36.9% of their frequencies, and would be 11.1% without four-phonon scattering. Four-phonon collisions make 52% of the scattering of those that carry the heat.", "Half of the heat is carried by phonons below 70 cm⁻¹, and nine tenths below 288, in a spectrum that reaches 402 and whose widest gap runs from 202 to 259. Half is carried by free paths of over 0.30 nm, in modes that hold 4.0% of the heat capacity. Half is carried by phonons that are faster than 1.3 km/s, and half by those that live longer than 0.26 ps. These medians follow whichever modes still carry the heat, so more scattering can raise them.", "By frequency, in steps of 50 cm⁻¹ from zero, the shares of the heat are 41, 20, 15, 11, 0, 6 and 3%, with 4% above 350. By branch, counted from the lowest at each wavevector, the first 6 carry 20, 18, 3, 2, 7 and 7%, and the other 12 together 43%.", "These are the 8 modes with the largest shares of the heat on this mesh of 2,145 wavevectors, each with its number of equivalent wavevectors, its frequency, speed and lifetime, and their joint share: branch 2 at q = (1/15, 0, 0), ×2, 12 cm⁻¹, 2.4 km/s, 6.1 ps, 2.5%; branch 1 at q = (0, 0, 1/11), ×2, 8 cm⁻¹, 1.5 km/s, 16 ps, 2.4%; branch 2 at q = (0, 0, 1/11), ×2, 13 cm⁻¹, 2.4 km/s, 4.9 ps, 1.8%; branch 1 at q = (1/15, 0, 0), ×2, 9 cm⁻¹, 1.8 km/s, 6.5 ps, 1.5%; branch 2 at q = (1/15, 1/13, 0), ×2, 11 cm⁻¹, 1.6 km/s, 7.6 ps, 1.3%; branch 1 at q = (1/15, 0, 1/11), ×2, 12 cm⁻¹, 1.7 km/s, 5.9 ps, 1.1%; branch 2 at q = (0, 1/13, 0), ×2, 13 cm⁻¹, 2.4 km/s, 2.3 ps, 1.0%; branch 1 at q = (1/15, 1/13, 0), ×2, 9 cm⁻¹, 1.4 km/s, 6.6 ps, 0.9%. The modes nearest Γ also stand for the longer waves that the mesh misses, so their shares, and those of the lowest frequencies, depend on the mesh. The four-phonon rates are sampled at random, so the lifetime and share of a mode that is scattered mostly that way can be far off.", "It would be 74% higher without four-phonon scattering, the same with one isotope of each element, and the same by relaxation times, which treat every collision as resisting the flow. Tunnelling between modes gives 74% of it, or 0.27 W/(m K), which is left out of the shares of the heat above. Our own correction for the longest sound waves, which phono3py's mesh samples poorly, gives 2% of the conductivity. In grains of 100 nm, whose walls scatter every phonon, it is 0.37 W/(m K), or 100% as much. That includes 0.27 W/(m K) of tunnelling, which was calculated again with the walls' scattering added to the modes' widths. Of the heat in those grains, tunnelling aside, half is carried below 73 cm⁻¹ and nine tenths below 289, and the lowest three branches carry 39%. With tunnelling, the conductivity within such a grain is 0.35 W/(m K) along a, 0.26 along b and 0.47 along c. Tunnelling isn't calculated again for the mean values without four-phonon scattering and with one isotope of each element, but is held at 0.27 W/(m K).", "By the fitted force constants, the lowest optical mode at Γ is 40 cm⁻¹, with 62% of its kinetic energy on Cu (43% on Cu3 and 12% on Cu2) and 36% on Au; and the lowest mode of the waves that double the cell, at q = (0, 1/2, 0), is 22 cm⁻¹, with 82% of its kinetic energy on Cu (34% on Cu2 and 34% on Cu3) and 10% on S. Under 40 cm⁻¹ the fit can be off by tens of cm⁻¹, and can hide a weak instability. A mode can be low because its atoms are heavy, so these shares needn't show which atom is held most loosely.", "At 600 K its phonons are strongly damped. Heat then also shifts their frequencies, which is left out, and can change the value by a third or more.", "A separate calculation of its harmonic spectrum, by frozen waves, found no imaginary mode at its own wavevectors."]}, "run_times": {"this_property": ["Drawing of randomly displaced supercells: 2 s on 4 vCPUs (AMD EPYC).", "r²SCAN single point, 296 runs: from 11 s (18 atoms, 18 k-points) to 40 s (30 atoms, 18 k-points) on 4 vCPUs, summing to 1.7 h.", "r²SCAN single point, 4 runs: from 10 s (18 atoms, 60 k-points) to 23 s (30 atoms, 40 k-points) on 16 vCPUs (AMD EPYC), summing to 66 s.", "r²SCAN DFPT permittivity and Born charges with their ground state (6 atoms, 224 k-points, further k-points of its own for the field's response): 64 s on 16 vCPUs (AMD EPYC).", "phono3py and FourPhonon, phonon Boltzmann transport with three-phonon scattering and randomly sampled four-phonon processes, after a fit of force constants to given forces (6 atoms, 2,145 three-phonon q-points): 9.3 min on 16 vCPUs (AMD EPYC).", "Together these used 9.8 vCPU-hours."]}}